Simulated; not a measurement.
{"property": "XPS core-level shifts at a defect", "host": "bulk 2H-MoS₂", "formula": "MoS2", "space_group": "P6_3/mmc", "defect": "C on a site of S next to N on a site of S", "symbol": "C_S–N_S(-1)", "charge": -1, "series": ["Core-level shifts of C in bulk 2H-MoS₂", "Core-level shifts of N in bulk 2H-MoS₂", "Core-level shifts of the host's atoms around a guest on a site of S next to N on a site of S in bulk 2H-MoS₂"], "method": "Every value is calculated by DFT, and not measured, in the plane-wave PAW program VASP 6.6.1. The cell has 120 sites, on the measured lattice (Physical Review B 65, 0921051, 2002), with one mean-value k-point, a cutoff of 410 eV and the PAW files C, Mo_sv, N and S_GW. The start is the lowest state of this charge in an earlier search of many sites, shapes and spins, in r²SCAN and HSE06. Its relaxation is in the meta-GGA r²SCAN, as a closed shell. That state's bonds, charges and core levels are used to choose at most three atoms, within 5.5 Å of the defect. On that structure, r²SCAN, the screened hybrid HSE06 and the GGA PBEsol give each one's binding energy as the difference of two total energies (ΔSCF), without and with a whole core hole. Its electron leaves the cell, the valence electrons relax, and the atoms and the other core electrons are held. The hole has no spin, and there is no spin–orbit coupling. Such an energy holds a constant of the PAW file, so only its shift is given, from a reference in the same supercell. Our own code aligns each cell with the perfect one by its far atoms' core levels, and takes out the potential of a charged defect's images, as Kumagai and Oba's point charges (Phys. Rev. B 89, 195205) in the crystal's calculated static permittivity. Bader charges are from critic2, with the smooth valence density summed in the whole density's basins, so they can differ from all-electron ones. The warm-ups start from neutral atoms' density, which in a charged cell draws a harmless warning from VASP's mixer (BRMIX).", "definitions": "A positive shift is to a higher binding energy. It's that between two peaks of one sample, with one Fermi level, in the limit of few defects. A defect that moves the Fermi level also moves all the peaks together, which isn't counted. A charged defect's own potential is counted, with no screening by free carriers or by a nearby defect of the other sign. The initial-state part is from the Kohn–Sham core level in the ground state, and the screening part is the rest, which is negative where the electrons screen the hole better than at the reference. The final state is the one that an SCF with a closed shell reached, and there are no satellites, widths or intensities. Few atoms lie beside a dilute defect, so a shift doesn't show that its peak could be seen. A small v is a vacancy.", "lab_check": "This method missed its lab check, whose mark was a mean miss of 25%. On 36 shifts of a host's atom with one or two known bonds changed, r²SCAN's mean miss was 0.63 eV, or 56% of the measured shifts' mean size (59% in HSE06 and 52% in PBEsol). Of the 34 that were measured at 0.3 eV or more, it gave 33 the right sign and 1 almost no shift, but it gave the smaller shift of Si–H in silicon the wrong sign. All are lines of O, C, Si, Ge or As, so no metal's line was checked, and none was measured at a lone defect in a bulk crystal. They are of the same bond at a surface, at an interface or in a film, where its strain, screening and charge differ. Our shift was too large in 13 of the 14 where our defect was charged (mostly O–H), and too small in 15 of the 22 where it was neutral. On 6 shifts between two forms of a guest, mostly in heavily doped or implanted samples, r²SCAN's mean miss was 2.55 eV (89%), with every sign right. Most of that miss is from two shifts in SiO₂ between forms of opposite charge, which it made about 2.5 times too large.", "known_error": "In our tests in r²SCAN, a cell about twice as large moved 35 shifts at 16 charged defects by a mean 0.02 eV (1.5% of their mean size) and at most 0.08, and 12 shifts at 6 neutral ones by a mean 0.04 eV (6%) and at most 0.15, at a deep defect in silicon. A cutoff of 600 eV with harder PAW files for the light elements moved 20 shifts by a mean 0.01 eV (0.7%). Like atoms' core levels in the perfect cells differ by up to 0.04 eV, and mostly by under 0.01, so a shift of under 0.1 eV means little. Searching 61 defects again, with three times the random moves, found a lower state at 7 of their 183 stable charges (4%).", "notes": ["In our test on one pair of gas molecules, the frozen core of this PAW file for Mo made the Mo 3d shift 7% larger than all-electron ΔSCF's in PySCF."], "lines": [{"line": "C 1s", "atom": "C1", "which": "the defect's own C", "neighbours_in_r²SCAN": "1 N at 1.58 Å and 3 Mo at 2.02 Å", "Bader_charge_in_r²SCAN_e": -0.62, "against": "the line of C_S(-2) in the same crystal", "shift_eV": {"r²SCAN": 1.82, "HSE06": 1.85, "PBEsol": 1.7}, "agreement_between_methods": "The three methods agree on the sign. They span 0.15 eV, or 8% of their mean size.", "parts_in_r²SCAN_eV": {"initial_state": 1.32, "screening": 0.5}, "alignment_and_images_included_in_r²SCAN_eV": 0.17, "reference_sites_in_r²SCAN": [{"neighbours": "3 Mo at 2.02 to 2.03 Å", "Bader_charge_e": -0.96}]}, {"line": "N 1s", "atom": "N2", "which": "the defect's own N", "neighbours_in_r²SCAN": "1 C at 1.58 Å and 3 Mo at 2.04 Å", "Bader_charge_in_r²SCAN_e": -1.06, "against": "the line of N_S(-1) in the same crystal", "shift_eV": {"r²SCAN": 1.25, "HSE06": 1.26, "PBEsol": 1.21}, "agreement_between_methods": "The three methods agree on the sign. They span 0.05 eV, or 4% of their mean size.", "parts_in_r²SCAN_eV": {"initial_state": 0.92, "screening": 0.33}, "alignment_and_images_included_in_r²SCAN_eV": -0.07, "reference_sites_in_r²SCAN": [{"neighbours": "3 Mo at 2.02 Å", "Bader_charge_e": -1.12}]}, {"line": "Mo 3d", "atom": "Mo5", "which": "the Mo whose bonds the defect changes most, or one of several such, which is on or near a site of its own, 2.0 Å from the nearest part of the defect", "neighbours_in_r²SCAN": "1 C at 2.02 Å, 1 N at 2.04 Å and 4 S at 2.38 to 2.39 Å", "Bader_charge_in_r²SCAN_e": 1.43, "against": "the line of Mo in the perfect crystal", "shift_eV": {"r²SCAN": -0.56, "HSE06": -0.57, "PBEsol": -0.55}, "agreement_between_methods": "The three methods agree on the sign. They span 0.02 eV, or 4% of their mean size.", "parts_in_r²SCAN_eV": {"initial_state": -0.58, "screening": 0.02}, "alignment_and_images_included_in_r²SCAN_eV": -0.38, "reference_sites_in_r²SCAN": [{"neighbours": "6 S at 2.40 Å", "Bader_charge_e": 1.26}]}], "structure_in_r²SCAN": {"shape": "One C lies 0.79 Å from a 3-fold site of S, with 1 N at 1.58 Å and 3 Mo at 2.02 Å. One N lies 0.74 Å from a 3-fold site of S, with 1 C at 1.58 Å and 3 Mo at 2.04 Å. Those two atoms are 1.58 Å apart.", "largest_force_eV_per_Å": 0.01, "triplet_above_the_closed_shell_at_this_structure_and_k_point_eV": 1.18, "nearest_and_most_shifted_atoms": {"columns": "atom, x, y and z (Å from the defect's middle), Bader charge (e), and initial-state shift (eV; C 1s, Mo 3d, N 1s and S 2p) from its own site in the perfect crystal, or for one of the defect's own atoms from its reference", "rows": ["C1 0.000 0.001 0.791 -0.62 +1.32", "N2 0.000 0.000 -0.791 -1.06 +0.92", "Mo3 -1.620 0.935 0.022 +1.43 -0.58", "Mo4 1.620 0.935 0.021 +1.43 -0.58", "Mo5 0.000 -1.870 0.022 +1.43 -0.58", "S6 -3.160 0.003 -1.548 -0.66 -0.49", "S7 1.577 -2.740 -1.548 -0.66 -0.49", "S8 -1.584 2.735 -1.550 -0.66 -0.49", "S9 -1.577 -2.741 -1.547 -0.66 -0.49", "S10 1.585 2.735 -1.550 -0.66 -0.49", "S11 3.162 0.003 -1.549 -0.66 -0.49", "S12 1.591 2.723 1.593 -0.66 -0.46", "S13 -1.590 2.724 1.594 -0.65 -0.46", "S14 1.563 -2.738 1.595 -0.66 -0.46", "S15 -3.153 0.016 1.595 -0.65 -0.46", "S16 3.154 0.016 1.594 -0.66 -0.46"]}, "references": {"C_S(-2)": "One C lies 0.51 Å from a 3-fold site of S, with 3 Mo at 2.02 to 2.03 Å.", "N_S(-1)": "One N lies 0.54 Å from a 3-fold site of S, with 3 Mo at 2.02 Å."}, "primitive_cell_Å": ["3.1690 0.0000 0.0000", "-1.5845 2.7444 0.0000", "0.0000 0.0000 12.3240"], "supercell_matrix": [[4, 0, 0], [0, -1, -1], [3, 5, 0]], "nearest_image_Å": 12.7}, "run_times": ["r²SCAN relaxation in VASP, with core levels and a triplet's single point, 3 runs (120 atoms): 518 to 771 s each on 16 vCPUs (AMD EPYC, Intel Xeon).", "r²SCAN relaxation of the perfect cell in VASP, with core levels (120 atoms): 295 s on 16 vCPUs (AMD EPYC).", "r²SCAN single point in VASP, and its Bader charges in critic2, 4 runs (120 atoms): 189 to 639 s each on 16 vCPUs (AMD EPYC, Intel Xeon).", "r²SCAN single points without a core hole and with each, in VASP, from a semilocal warm-up, 5 runs (120 atoms): 392 to 1,525 s each on 16 vCPUs (AMD EPYC, Intel Xeon).", "HSE06 single point without a core hole, in VASP, from a semilocal warm-up, 4 runs (120 atoms): 1,136 to 1,452 s each on 16 vCPUs (AMD EPYC).", "HSE06 single point with a core hole, in VASP, from a semilocal warm-up, 7 runs (120 atoms): 1,240 to 1,817 s each on 16 vCPUs (AMD EPYC, Intel Xeon).", "PBEsol single points without a core hole and with each, in VASP, from a semilocal warm-up, 5 runs (120 atoms): 191 to 467 s each on 16 vCPUs (AMD EPYC, Intel Xeon).", "PBEsol single point without a core hole, in VASP, from a semilocal warm-up (120 atoms): 118 s on 16 vCPUs (AMD EPYC)."]}